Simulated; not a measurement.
{"formula": "Au2RuCl6", "space_group": "C2/c", "property": "magnetic ground state among collinear orders", "method": {"name": "r²SCAN+rVV10", "program": "dft", "known_error": "On oxides and halides that come out as metals without a U in our tests, it told rightly whether a magnet has a net moment or is an antiferromagnet in 25 of 44, and gave moments to 32 of 38 that have no magnetic order. Its competing phases and elements may have used any of our builds. Put on one zero, their energies agreed within 0.13 meV per atom in nine of ten, but about one magnetic run in fifty ended in another state."}, "notes": ["The moments are spins alone, and a site's is that within a sphere whose radius is about 0.4 of its atom's shortest bond. That holds only a third to three quarters of a 4d or 5d ion's spin.", "A label such as Cl1 counts that element's sites, in the structure's order.", "The values with spin–orbit coupling rest on a further run, with no atom moved and the spins started along c. All the others leave it out.", "Without a U, r²SCAN+rVV10 can turn an insulating oxide or halide with moments into a metal.", "The magnetic orders were compared without spin–orbit coupling, which is strong on Ru, and can change which is lowest.", "r²SCAN+rVV10 can give a metal moments that are too large, or that the real one lacks, and can choose the wrong order."], "caution": "Some of these results are doubtful; see the notes after them.", "structure": {"cell": {"a": 12.109, "b": 12.144, "c": 5.893, "beta": 89.89}, "sites": [["Au", "8f", 0.1232, 0.0018, 0.3234], ["Ru", "4e", 0, 0.4228, 0.25], ["Cl", "8f", 0.107, 0.4305, 0.5847], ["Cl", "8f", 0.1176, 0.2996, 0.0971], ["Cl", "8f", 0.1274, 0.1469, 0.5779]], "relaxed_in": "r²SCAN+rVV10", "starting_structure": "a calculated one from the Alexandria database"}, "values": {"magnetic_order": "ferromagnetic", "kind_of_order_is_decided_in_this_method": false, "net_moment_μB_per_formula_unit": 1.89, "magnetisation_T": 0.1, "site_moments_μB": {"Ru": 1.09, "Cl1": 0.04, "Cl2": 0.14}, "spin_polarisation_at_fermi_level_percent": -53, "with_spin_orbit": {"sizes_of_spin_moments_μB": {"Ru": 1.07}, "net_spin_moment_μB_per_formula_unit": 1.82}, "without_it_on_the_same_k_points": {"sizes_of_spin_moments_μB": {"Ru": 1.09}, "net_spin_moment_μB_per_formula_unit": 1.84}, "list_of_orders": [{"order": "spins opposed in none of the Ru–Ru pairs at 3.49 Å and half at 7.93 Å", "energy_meV_per_magnetic_atom": -0.2}, {"order": "spins opposed in none of the Ru–Ru pairs at 3.49 Å and all at 7.93 Å", "energy_meV_per_magnetic_atom": -0.1}, {"order": "parallel spins", "energy_meV_per_magnetic_atom": 0}, {"order": "spins opposed in 1/4 of the Ru–Ru pairs at 3.49 Å and half at 7.93 Å", "energy_meV_per_magnetic_atom": 11.0}, {"order": "spins opposed in all of the Ru–Ru pairs at 3.49 Å and half at 7.93 Å", "energy_meV_per_magnetic_atom": 15.5}]}, "ground_state": {"method": "r²SCAN+rVV10", "program": "dft", "energy_above_hull_meV_per_atom": 45}, "notes_on_the_results": {"notes": ["By their coarse meshes of k-points, the list's energies can be several meV off.", "The polarisation is averaged over about 0.1 eV, and is negative since it favours the minority spin.", "The magnetic order is undecided, since the lowest states are too close to rank with confidence. One of them has opposed spins and no net moment, and the values are for another.", "No state is clearly lower than this one, of those found from 20 collinear starts. The list's distances and energies, per Ru, are from rougher runs with fewer k-points, on the structure relaxed from parallel spins. With the two compared states relaxed and with the full k-points, the best other state lies 0.2 meV per Ru lower. That is so slight that parallel spins are shown by convention. The list leaves out further states, from +16.7 up.", "It isn't a half-metal: the majority spin has a gap of 1.57 eV, but the Fermi level lies 0.07 eV below it."]}}